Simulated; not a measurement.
{"material": "VPt₃ on diamond(001)", "family": "contacts to diamond", "design": {"semiconductor": "diamond", "face": "(001)", "contact": "VPt3", "termination": null}, "name": "VPt₃ on diamond(001)", "semiconductor": "diamond", "semiconductor_face": "(001)", "contact": "VPt3", "contact_structure": "relaxed from COD 2311011", "contact_space_group": "I4/mmm", "spin": "none, so any magnetic order is left out", "terminating_element": null, "segregated_element": null, "method": "Periodic cells of alternating semiconductor and contact, each with two interfaces and its own orientation of the contact, which takes the strain. The learned potential PET-MAD chose each cell's endings and arrangement. Our DFT code then relaxed all but the semiconductor's middle in r²SCAN (PAW, 480 eV). A barrier joins r²SCAN's Fermi level to the bulk's HSE06 band edges through the electrostatic potential in that middle, with spin–orbit coupling in the valence edge. It and the interface energy are means of the cell's two interfaces. The interface energy is against the bulk semiconductor and the strained contact, whose strain energy is the learned potential's, at the chemical potentials given, which are in the middle of any range that is left free, and against the pure element for any added atoms. That with no reservoir has each cell at the potentials that favour it least, of those that the two crystals allow. A relaxation has settled once its forces are under 0.12 eV/Å and the next step promises under 0.03 eV, or once they are under 0.35 eV/Å and two steps have gained under 0.03 eV.", "check_against_measurements": {"summary": "This method failed its comparison with measurements on such contacts. Against published hole barriers of 38 contacts on bare or terminated diamond, it was 0.62 eV off (root mean square), and 0.31 eV too high on average. The difference between two contacts or terminations was 0.66 eV off, which ties with the 0.67 eV of predicting none. Compounds and interface energies are unchecked. That comparison came before terminated faces were made to keep their order, and a rerun of most of those cases was no better. The calculated gap is 5.30 eV, against a measured 5.47 (as quoted by Baumann and Nemanich, Journal of Applied Physics 83, 2072, 1998). So these values are this method's, and aren't known to be a real contact's.", "properties": {}}, "notes": ["every interface is clean and at 0 K; the search lets the outer 3 to 4 Å of each crystal mix, which for a reactive metal can take up most or all of the contact, as that may be only 11 Å thick", "the search is short and can miss the lowest arrangement, and the barriers have no image lowering or band bending", "the k-mesh is shifted to leave out the zone's centre, so states at a band's very edge aren't sampled; a negative barrier means that the Fermi level lies in the band, and its size is rough", "VASP supplied the band edges' small steps from the k-mesh to the true extrema, and the spin–orbit shift"], "electron_barrier_eV": 4.31, "hole_barrier_eV": 0.98, "hse06_band_gap_eV": 5.3, "interface_energy_J_per_m2": 4.15, "interface_energy_with_no_reservoir_J_per_m2": 4.38, "values_are": "means over the cells", "cells_without_a_result": 0, "barrier_standard_error_eV": 0.2, "barrier_standard_error_is": "from these cells' scatter", "chemical_potentials_against_the_elements_eV": {"C": 0.0, "V": -0.98, "Pt": -0.33}, "cells": [{"contact_face": "(001)", "contact_strains_percent": [3.0, 3.0], "area_angstrom2": 31.7, "formula": "C95Pt20V8", "electron_barrier_eV": 4.11, "hole_barrier_eV": 1.19, "interface_energy_J_per_m2": 3.92, "k_mesh": [6, 6, 1], "largest_force_eV_per_angstrom": 0.346, "relaxation_settled": true, "thickest_mixed_layer_angstrom": 0.0, "contact_atoms": 28, "contact_atoms_over_3.6_angstrom_from_the_semiconductors": 20, "structure_from_the_learned_potential": {"lattice_angstrom": [[2.518, 5.035, 0.0], [-5.035, 2.518, 0.0], [1.253, -1.258, 30.895]], "species": ["Pt", "Pt", "Pt", "Pt", "V", "V", "Pt", "Pt", "C", "C", "C", "C", "C", "C", "C", "C", "C", "C", "C", "C", "C", "C", "C", "C", "C", "C", "C", "C", "C", "C", "C", "C", "C", "C", "C", "C", "C", "C", "C", "C", "C", "C", "C", "C", "C", "C", "C", "C", "C", "C", "C", "C", "C", "C", "C", "C", "C", "C", "C", "C", "C", "C", "C", "C", "C", "C", "C", "C", "C", "C", "C", "C", "C", "C", "C", "C", "C", "C", "C", "C", "C", "C", "C", "C", "C", "C", "C", "C", "C", "C", "C", "C", "C", "C", "C", "C", "C", "C", "C", "C", "C", "C", "C", "Pt", "Pt", "V", "V", "Pt", "Pt", "Pt", "Pt", "V", "V", "Pt", "Pt", "Pt", "Pt", "Pt", "Pt", "V", "V", "Pt", "Pt"], "cartesian_positions_angstrom": [[-2.517, 5.032, -11.751], [-3.781, 2.516, -11.707], [0.003, 3.773, -11.526], [-1.258, 1.257, -11.48], [1.8, 4.345, -9.838], [-1.795, 3.2, -9.843], [-0.945, 5.924, -9.536], [-4.08, 4.139, -9.534], [-3.772, 2.517, -8.111], [-1.258, 2.97, -7.944], [1.269, 4.582, -7.941], [-1.266, 4.655, -7.923], [1.264, 2.896, -7.923], [-2.495, 7.492, -7.178], [-2.528, 2.582, -7.179], [-0.01, 2.607, -7.12], [0.016, 4.928, -7.118], [-2.522, 5.041, -7.1], [-0.031, 1.26, -6.294], [0.018, 6.282, -6.303], [-2.577, 3.793, -6.208], [-2.447, 6.284, -6.197], [0.0, 3.769, -6.134], [-1.27, 1.252, -5.384], [-1.224, 6.293, -5.339], [-3.806, 3.778, -5.354], [1.278, 3.768, -5.314], [-1.277, 3.776, -5.31], [-3.781, 2.523, -4.456], [1.269, 5.033, -4.458], [-1.268, 2.507, -4.457], [1.256, 2.512, -4.441], [-1.254, 5.033, -4.44], [0.0, 5.036, -3.561], [-2.518, 2.518, -3.561], [-2.518, 5.036, -3.561], [0.0, 0.0, -3.561], [0.0, 2.518, -3.561], [0.0, 6.294, -2.67], [-2.518, 3.777, -2.67], [-2.518, 6.294, -2.67], [0.0, 1.259, -2.67], [0.0, 3.777, -2.67], [1.259, 3.777, -1.78], [-1.259, 1.259, -1.78], [-1.259, 3.777, -1.78], [-1.259, 6.294, -1.78], [-3.777, 3.777, -1.78], [1.259, 5.036, -0.89], [-1.259, 2.518, -0.89], [-1.259, 5.036, -0.89], [-3.777, 2.518, -0.89], [1.259, 2.518, -0.89], [-2.518, 5.036, 0.0], [0.0, 0.0, 0.0], [0.0, 2.518, 0.0], [0.0, 5.036, 0.0], [-2.518, 2.518, 0.0], [-2.518, 6.294, 0.89], [0.0, 1.259, 0.89], [0.0, 3.777, 0.89], [-2.518, 1.259, 0.89], [-2.518, 3.777, 0.89], [-1.259, 3.777, 1.78], [-1.259, 6.294, 1.78], [-3.777, 3.777, 1.78], [1.259, 3.777, 1.78], [-1.259, 1.259, 1.78], [-1.259, 5.036, 2.67], [-3.777, 2.518, 2.67], [1.259, 2.518, 2.67], [1.259, 5.036, 2.67], [-1.259, 2.518, 2.67], [0.0, 2.518, 3.561], [0.0, 5.036, 3.561], [-2.518, 2.518, 3.561], [-2.518, 5.036, 3.561], [0.0, 0.0, 3.561], [-0.001, 1.259, 4.44], [-2.508, 6.292, 4.442], [-0.001, 6.296, 4.454], [-0.002, 3.784, 4.454], [-2.508, 3.766, 4.456], [1.265, 3.797, 5.304], [-3.778, 3.76, 5.306], [-1.258, 1.286, 5.347], [-1.256, 6.262, 5.352], [-1.255, 3.776, 5.379], [-3.766, 5.036, 6.128], [-3.786, 2.458, 6.202], [1.275, 5.098, 6.206], [-1.26, 5.007, 6.299], [-1.25, 2.54, 6.296], [-5.03, 2.523, 7.098], [0.104, 2.54, 7.107], [-2.613, 5.023, 7.114], [0.066, 5.053, 7.18], [-2.576, 2.503, 7.176], [-2.894, 6.305, 7.914], [0.381, 1.26, 7.913], [-2.969, 3.771, 7.934], [0.462, 3.781, 7.942], [0.002, 6.297, 8.105], [-0.896, 1.566, 9.532], [-1.625, 5.992, 9.531], [-3.207, 3.236, 9.831], [0.68, 4.318, 9.843], [-1.267, 3.777, 11.481], [1.252, 2.515, 11.523], [2.51, 5.033, 11.749], [-0.007, 6.297, 11.709], [-1.9, 5.608, 13.549], [-0.626, 1.944, 13.547], [0.541, 4.335, 13.533], [-3.077, 3.218, 13.534], [-1.266, 3.775, 15.521], [2.51, 5.035, 15.373], [-0.007, 6.293, 15.447], [1.252, 2.516, 15.45], [0.679, 4.399, 17.341], [-3.206, 3.151, 17.34], [-1.963, 5.745, 17.358], [-0.569, 1.807, 17.36]]}, "structure_relaxed_in_r2scan": {"lattice_angstrom": [[2.518, 5.035, 0.0], [-5.035, 2.518, 0.0], [1.258, -1.253, 30.746]], "species": ["Pt", "Pt", "Pt", "Pt", "V", "V", "Pt", "Pt", "C", "C", "C", "C", "C", "C", "C", "C", "C", "C", "C", "C", "C", "C", "C", "C", "C", "C", "C", "C", "C", "C", "C", "C", "C", "C", "C", "C", "C", "C", "C", "C", "C", "C", "C", "C", "C", "C", "C", "C", "C", "C", "C", "C", "C", "C", "C", "C", "C", "C", "C", "C", "C", "C", "C", "C", "C", "C", "C", "C", "C", "C", "C", "C", "C", "C", "C", "C", "C", "C", "C", "C", "C", "C", "C", "C", "C", "C", "C", "C", "C", "C", "C", "C", "C", "C", "C", "C", "C", "C", "C", "C", "C", "C", "C", "Pt", "Pt", "V", "V", "Pt", "Pt", "Pt", "Pt", "V", "V", "Pt", "Pt", "Pt", "Pt", "Pt", "Pt", "V", "V", "Pt", "Pt"], "cartesian_positions_angstrom": [[-2.516, 5.03, -11.812], [-3.778, 2.513, -11.729], [0.001, 3.771, -11.479], [-1.26, 1.253, -11.443], [1.798, 4.362, -9.882], [-1.797, 3.18, -9.885], [-0.999, 5.97, -9.515], [-4.034, 4.095, -9.515], [-3.776, 2.514, -8.08], [-1.262, 2.98, -7.961], [1.264, 4.572, -7.96], [-1.256, 4.685, -7.918], [1.258, 2.865, -7.92], [-2.503, 7.498, -7.184], [-2.531, 2.574, -7.184], [-0.017, 2.611, -7.12], [0.02, 4.938, -7.119], [-2.517, 5.038, -7.108], [-0.028, 1.266, -6.299], [0.019, 6.286, -6.304], [-2.575, 3.793, -6.218], [-2.453, 6.282, -6.216], [0.002, 3.774, -6.139], [-1.265, 1.261, -5.38], [-1.23, 6.296, -5.346], [-3.802, 3.784, -5.354], [1.283, 3.775, -5.316], [-1.278, 3.783, -5.314], [-3.778, 2.524, -4.457], [1.268, 5.039, -4.453], [-1.266, 2.518, -4.453], [1.256, 2.519, -4.44], [-1.256, 5.039, -4.438], [0.0, 5.036, -3.561], [-2.518, 2.518, -3.561], [-2.518, 5.036, -3.561], [0.0, 0.0, -3.561], [0.0, 2.518, -3.561], [0.0, 6.294, -2.67], [-2.518, 3.777, -2.67], [-2.518, 6.294, -2.67], [0.0, 1.259, -2.67], [0.0, 3.777, -2.67], [1.259, 3.777, -1.78], [-1.259, 1.259, -1.78], [-1.259, 3.777, -1.78], [-1.259, 6.294, -1.78], [-3.777, 3.777, -1.78], [1.259, 5.036, -0.89], [-1.259, 2.518, -0.89], [-1.259, 5.036, -0.89], [-3.777, 2.518, -0.89], [1.259, 2.518, -0.89], [-2.518, 5.036, 0.0], [0.0, 0.0, 0.0], [0.0, 2.518, 0.0], [0.0, 5.036, 0.0], [-2.518, 2.518, 0.0], [-2.518, 6.294, 0.89], [0.0, 1.259, 0.89], [0.0, 3.777, 0.89], [-2.518, 1.259, 0.89], [-2.518, 3.777, 0.89], [-1.259, 3.777, 1.78], [-1.259, 6.294, 1.78], [-3.777, 3.777, 1.78], [1.259, 3.777, 1.78], [-1.259, 1.259, 1.78], [-1.259, 5.036, 2.67], [-3.777, 2.518, 2.67], [1.259, 2.518, 2.67], [1.259, 5.036, 2.67], [-1.259, 2.518, 2.67], [0.0, 2.518, 3.561], [0.0, 5.036, 3.561], [-2.518, 2.518, 3.561], [-2.518, 5.036, 3.561], [0.0, 0.0, 3.561], [-0.002, 1.261, 4.442], [-2.521, 6.292, 4.445], [-0.002, 6.296, 4.456], [-0.006, 3.784, 4.455], [-2.519, 3.767, 4.454], [1.256, 3.798, 5.319], [-3.782, 3.757, 5.316], [-1.259, 1.287, 5.348], [-1.261, 6.265, 5.349], [-1.263, 3.783, 5.38], [-3.78, 5.035, 6.14], [-3.782, 2.457, 6.212], [1.273, 5.099, 6.215], [-1.271, 5.014, 6.304], [-1.248, 2.544, 6.294], [-5.03, 2.52, 7.096], [0.093, 2.54, 7.121], [-2.617, 5.02, 7.122], [0.055, 5.048, 7.179], [-2.567, 2.501, 7.18], [-2.864, 6.301, 7.915], [0.356, 1.26, 7.912], [-2.971, 3.77, 7.96], [0.467, 3.784, 7.961], [0.005, 6.292, 8.076], [-0.936, 1.513, 9.51], [-1.572, 6.04, 9.51], [-3.186, 3.244, 9.883], [0.668, 4.313, 9.888], [-1.261, 3.78, 11.444], [1.256, 2.517, 11.485], [2.517, 5.033, 11.809], [0.001, 6.297, 11.727], [-1.882, 5.632, 13.513], [-0.632, 1.924, 13.511], [0.489, 4.312, 13.502], [-3.012, 3.243, 13.502], [-1.26, 3.777, 15.501], [2.516, 5.036, 15.245], [-0.001, 6.295, 15.375], [1.258, 2.519, 15.372], [0.666, 4.41, 17.235], [-3.184, 3.146, 17.235], [-1.988, 5.803, 17.245], [-0.531, 1.752, 17.245]]}}, {"contact_face": "(001)", "contact_strains_percent": [-2.3, -2.3], "area_angstrom2": 57.1, "formula": "C171Pt42V13", "electron_barrier_eV": 4.51, "hole_barrier_eV": 0.78, "interface_energy_J_per_m2": 4.37, "k_mesh": [4, 4, 1], "largest_force_eV_per_angstrom": 0.326, "relaxation_settled": true, "thickest_mixed_layer_angstrom": 0.0, "contact_atoms": 55, "contact_atoms_over_3.6_angstrom_from_the_semiconductors": 39, "structure_from_the_learned_potential": {"lattice_angstrom": [[7.553, 0.0, 0.0], [0.0, 7.553, 0.0], [1.002, -0.674, 31.886]], "species": ["V", "V", "V", "V", "Pt", "Pt", "Pt", "Pt", "Pt", "Pt", "Pt", "Pt", "Pt", "Pt", "Pt", "C", "C", "C", "C", "C", "C", "C", "C", "C", "C", "C", "C", "C", "C", "C", "C", "C", "C", "C", "C", "C", "C", "C", "C", "C", "C", "C", "C", "C", "C", "C", "C", "C", "C", "C", "C", "C", "C", "C", "C", "C", "C", "C", "C", "C", "C", "C", "C", "C", "C", "C", "C", "C", "C", "C", "C", "C", "C", "C", "C", "C", "C", "C", "C", "C", "C", "C", "C", "C", "C", "C", "C", "C", "C", "C", "C", "C", "C", "C", "C", "C", "C", "C", "C", "C", "C", "C", "C", "C", "C", "C", "C", "C", "C", "C", "C", "C", "C", "C", "C", "C", "C", "C", "C", "C", "C", "C", "C", "C", "C", "C", "C", "C", "C", "C", "C", "C", "C", "C", "C", "C", "C", "C", "C", "C", "C", "C", "C", "C", "C", "C", "C", "C", "C", "C", "C", "C", "C", "C", "C", "C", "C", "C", "C", "C", "C", "C", "C", "C", "C", "C", "C", "C", "C", "C", "C", "C", "C", "C", "C", "C", "C", "C", "C", "C", "C", "C", "C", "C", "C", "C", "Pt", "Pt", "Pt", "V", "Pt", "Pt", "Pt", "Pt", "Pt", "Pt", "Pt", "Pt", "V", "V", "V", "V", "Pt", "Pt", "Pt", "Pt", "Pt", "Pt", "Pt", "Pt", "V", "V", "V", "V", "Pt", "Pt", "Pt", "Pt", "Pt", "Pt", "Pt", "Pt", "Pt", "Pt", "Pt", "Pt"], "cartesian_positions_angstrom": [[1.262, 2.952, -12.104], [1.252, 7.299, -11.901], [5.038, 6.789, -11.817], [5.032, 3.318, -11.808], [6.904, 5.046, -11.654], [3.167, 5.043, -11.654], [6.536, 1.243, -11.387], [3.525, 1.238, -11.385], [1.25, 1.717, -10.003], [1.259, 4.286, -9.968], [3.706, 3.383, -9.526], [6.313, 6.664, -9.52], [6.362, 3.386, -9.523], [3.758, 6.666, -9.521], [1.259, 6.75, -9.392], [3.781, 5.041, -8.145], [6.292, 5.044, -8.14], [1.256, 5.103, -8.058], [6.283, 2.078, -7.911], [3.781, 2.073, -7.918], [6.285, 0.439, -7.918], [3.784, 0.436, -7.914], [1.258, 1.99, -7.873], [1.257, 0.448, -7.801], [5.034, 5.034, -7.265], [7.547, 5.04, -7.237], [2.523, 5.038, -7.24], [7.549, 2.405, -7.104], [2.518, 2.409, -7.107], [5.029, 2.403, -7.091], [5.036, 0.111, -7.088], [2.538, 0.104, -7.06], [7.528, 0.105, -7.06], [-0.006, 3.755, -6.303], [2.516, 3.753, -6.303], [5.033, 6.314, -6.301], [5.033, 3.754, -6.309], [2.528, 6.315, -6.281], [7.546, 6.317, -6.279], [2.532, 1.262, -6.095], [5.032, 1.26, -6.1], [7.537, 1.26, -6.091], [3.777, 3.774, -5.392], [6.287, 3.776, -5.384], [1.254, 3.772, -5.393], [1.261, 6.294, -5.372], [6.289, 6.297, -5.381], [3.78, 6.294, -5.373], [1.259, 1.263, -5.266], [6.287, 1.262, -5.257], [3.777, 1.265, -5.257], [1.258, 5.032, -4.48], [6.292, 5.041, -4.478], [3.78, 5.03, -4.478], [1.26, 2.529, -4.44], [3.777, 2.533, -4.436], [1.258, 7.547, -4.434], [6.293, 2.527, -4.435], [6.293, 7.544, -4.433], [3.779, 7.548, -4.432], [0.0, 0.0, -3.561], [0.0, 2.518, -3.561], [0.0, 5.036, -3.561], [2.518, 0.0, -3.561], [2.518, 2.518, -3.561], [2.518, 5.036, -3.561], [5.036, 0.0, -3.561], [5.036, 2.518, -3.561], [5.036, 5.036, -3.561], [0.0, 1.259, -2.67], [0.0, 3.777, -2.67], [0.0, 6.294, -2.67], [2.518, 1.259, -2.67], [2.518, 3.777, -2.67], [2.518, 6.294, -2.67], [5.036, 1.259, -2.67], [5.036, 3.777, -2.67], [5.036, 6.294, -2.67], [1.259, 6.294, -1.78], [1.259, 1.259, -1.78], [1.259, 3.777, -1.78], [3.777, 6.294, -1.78], [3.777, 1.259, -1.78], [3.777, 3.777, -1.78], [6.294, 6.294, -1.78], [6.294, 1.259, -1.78], [6.294, 3.777, -1.78], [1.259, 7.553, -0.89], [1.259, 2.518, -0.89], [1.259, 5.036, -0.89], [3.777, 7.553, -0.89], [3.777, 2.518, -0.89], [3.777, 5.036, -0.89], [6.294, 7.553, -0.89], [6.294, 2.518, -0.89], [6.294, 5.036, -0.89], [2.518, 5.036, 0.0], [2.518, 0.0, 0.0], [2.518, 2.518, 0.0], [5.036, 5.036, 0.0], [5.036, 0.0, 0.0], [5.036, 2.518, 0.0], [7.553, 5.036, 0.0], [7.553, 0.0, 0.0], [7.553, 2.518, 0.0], [2.518, 6.294, 0.89], [2.518, 1.259, 0.89], [2.518, 3.777, 0.89], [5.036, 6.294, 0.89], [5.036, 1.259, 0.89], [5.036, 3.777, 0.89], [7.553, 6.294, 0.89], [7.553, 1.259, 0.89], [7.553, 3.777, 0.89], [3.777, 3.777, 1.78], [3.777, 6.294, 1.78], [3.777, 1.259, 1.78], [6.294, 3.777, 1.78], [6.294, 6.294, 1.78], [6.294, 1.259, 1.78], [1.259, 3.777, 1.78], [1.259, 6.294, 1.78], [1.259, 1.259, 1.78], [3.777, 5.036, 2.67], [3.777, 7.553, 2.67], [3.777, 2.518, 2.67], [6.294, 5.036, 2.67], [6.294, 7.553, 2.67], [6.294, 2.518, 2.67], [1.259, 5.036, 2.67], [1.259, 7.553, 2.67], [1.259, 2.518, 2.67], [5.036, 2.518, 3.561], [5.036, 5.036, 3.561], [5.036, 0.0, 3.561], [7.553, 2.518, 3.561], [7.553, 5.036, 3.561], [7.553, 0.0, 3.561], [2.518, 2.518, 3.561], [2.518, 5.036, 3.561], [2.518, 0.0, 3.561], [5.047, 1.261, 4.435], [2.508, 1.261, 4.437], [5.038, 6.295, 4.436], [5.047, 3.774, 4.436], [2.509, 3.773, 4.437], [2.504, 6.296, 4.435], [7.563, 6.296, 4.477], [7.544, 3.776, 4.478], [7.548, 1.258, 4.479], [3.777, 1.264, 5.26], [3.77, 6.294, 5.264], [3.778, 3.773, 5.263], [1.265, 6.292, 5.394], [1.255, 3.773, 5.38], [1.258, 1.266, 5.383], [6.291, 1.254, 5.384], [6.294, 6.293, 5.371], [6.291, 3.778, 5.388], [3.772, 0.01, 6.091], [3.773, 5.028, 6.096], [3.785, 2.518, 6.106], [6.268, -0.003, 6.29], [1.273, 0.002, 6.3], [1.272, 5.032, 6.305], [6.267, 5.038, 6.292], [1.286, 2.521, 6.309], [6.282, 2.514, 6.299], [4.922, 0.013, 7.072], [2.62, 0.002, 7.085], [4.922, 5.025, 7.078], [2.62, 5.035, 7.089], [2.644, 2.519, 7.092], [4.94, 2.518, 7.095], [7.545, 7.543, 7.256], [7.542, 5.049, 7.257], [0.009, 2.519, 7.262], [2.998, 6.296, 7.84], [4.568, 6.296, 7.857], [2.951, 1.257, 7.904], [2.95, 3.778, 7.906], [4.621, 1.26, 7.911], [4.619, 3.774, 7.916], [7.358, 6.296, 8.123], [0.01, 1.248, 8.127], [0.014, 3.79, 8.127], [1.637, 1.182, 9.493], [1.637, 3.849, 9.491], [6.03, 1.16, 9.506], [5.768, 6.291, 9.523], [6.036, 3.883, 9.521], [3.206, 6.303, 9.864], [0.572, 6.277, 10.208], [3.796, 2.516, 10.486], [4.487, 4.862, 11.728], [4.522, 0.162, 11.716], [0.16, 1.011, 11.763], [0.197, 3.976, 11.769], [5.696, 2.528, 12.144], [6.541, 6.259, 12.25], [2.194, 6.349, 12.224], [2.276, 2.417, 12.258], [2.264, 4.402, 13.846], [2.266, 0.605, 14.021], [6.04, 4.388, 14.076], [6.04, 0.617, 14.05], [4.152, 6.28, 14.143], [4.131, 2.505, 14.111], [0.397, 6.276, 14.251], [0.374, 2.503, 14.164], [0.331, 0.639, 16.104], [0.377, 4.373, 16.125], [4.186, 0.591, 16.077], [4.148, 4.415, 16.101], [2.294, 6.201, 16.09], [2.267, 2.582, 16.069], [6.028, 6.297, 16.14], [6.009, 2.493, 16.099], [0.387, 6.31, 18.18], [0.365, 2.484, 18.123], [4.138, 6.31, 18.196], [4.148, 2.485, 18.115], [2.26, 0.606, 17.914], [2.258, 4.406, 18.159], [6.036, 0.624, 18.153], [6.037, 4.393, 18.091]]}, "structure_relaxed_in_r2scan": {"lattice_angstrom": [[7.553, 0.0, 0.0], [0.0, 7.553, 0.0], [1.035, -0.616, 31.875]], "species": ["V", "V", "V", "V", "Pt", "Pt", "Pt", "Pt", "Pt", "Pt", "Pt", "Pt", "Pt", "Pt", "Pt", "C", "C", "C", "C", "C", "C", "C", "C", "C", "C", "C", "C", "C", "C", "C", "C", "C", "C", "C", "C", "C", "C", "C", "C", "C", "C", "C", "C", "C", "C", "C", "C", "C", "C", "C", "C", "C", "C", "C", "C", "C", "C", "C", "C", "C", "C", "C", "C", "C", "C", "C", "C", "C", "C", "C", "C", "C", "C", "C", "C", "C", "C", "C", "C", "C", "C", "C", "C", "C", "C", "C", "C", "C", "C", "C", "C", "C", "C", "C", "C", "C", "C", "C", "C", "C", "C", "C", "C", "C", "C", "C", "C", "C", "C", "C", "C", "C", "C", "C", "C", "C", "C", "C", "C", "C", "C", "C", "C", "C", "C", "C", "C", "C", "C", "C", "C", "C", "C", "C", "C", "C", "C", "C", "C", "C", "C", "C", "C", "C", "C", "C", "C", "C", "C", "C", "C", "C", "C", "C", "C", "C", "C", "C", "C", "C", "C", "C", "C", "C", "C", "C", "C", "C", "C", "C", "C", "C", "C", "C", "C", "C", "C", "C", "C", "C", "C", "C", "C", "C", "C", "C", "Pt", "Pt", "Pt", "V", "Pt", "Pt", "Pt", "Pt", "Pt", "Pt", "Pt", "Pt", "V", "V", "V", "V", "Pt", "Pt", "Pt", "Pt", "Pt", "Pt", "Pt", "Pt", "V", "V", "V", "V", "Pt", "Pt", "Pt", "Pt", "Pt", "Pt", "Pt", "Pt", "Pt", "Pt", "Pt", "Pt"], "cartesian_positions_angstrom": [[1.248, 2.937, -12.12], [1.227, 7.112, -11.984], [5.044, 6.768, -11.85], [5.009, 3.257, -11.824], [6.876, 5.04, -11.691], [3.179, 5.055, -11.687], [6.552, 1.212, -11.415], [3.501, 1.201, -11.414], [1.248, 1.7, -10.017], [1.253, 4.302, -9.999], [3.696, 3.381, -9.542], [6.316, 6.643, -9.513], [6.362, 3.384, -9.542], [3.761, 6.643, -9.511], [1.264, 6.774, -9.401], [3.785, 5.025, -8.139], [6.288, 5.026, -8.139], [1.258, 5.104, -8.091], [6.275, 2.084, -7.922], [3.789, 2.08, -7.921], [6.279, 0.425, -7.911], [3.79, 0.422, -7.908], [1.254, 1.988, -7.868], [1.257, 0.463, -7.801], [5.037, 5.027, -7.267], [7.55, 5.046, -7.25], [2.522, 5.049, -7.252], [7.536, 2.405, -7.108], [2.526, 2.412, -7.113], [5.032, 2.412, -7.09], [5.036, 0.101, -7.081], [2.541, 0.102, -7.059], [7.526, 0.099, -7.063], [0.001, 3.751, -6.314], [2.513, 3.756, -6.316], [5.036, 6.312, -6.301], [5.033, 3.756, -6.311], [2.527, 6.317, -6.285], [7.544, 6.317, -6.287], [2.531, 1.267, -6.095], [5.032, 1.262, -6.104], [7.537, 1.257, -6.092], [3.776, 3.774, -5.394], [6.29, 3.772, -5.393], [1.258, 3.77, -5.394], [1.258, 6.294, -5.38], [6.292, 6.294, -5.381], [3.781, 6.296, -5.38], [1.258, 1.262, -5.264], [6.285, 1.261, -5.26], [3.78, 1.264, -5.26], [1.259, 5.033, -4.48], [6.294, 5.035, -4.48], [3.777, 5.035, -4.48], [1.259, 2.527, -4.437], [3.778, 2.531, -4.437], [1.259, 7.543, -4.436], [6.292, 2.528, -4.438], [6.294, 7.543, -4.434], [3.777, 7.546, -4.433], [0.0, 0.0, -3.561], [0.0, 2.518, -3.561], [0.0, 5.036, -3.561], [2.518, 0.0, -3.561], [2.518, 2.518, -3.561], [2.518, 5.036, -3.561], [5.036, 0.0, -3.561], [5.036, 2.518, -3.561], [5.036, 5.036, -3.561], [0.0, 1.259, -2.67], [0.0, 3.777, -2.67], [0.0, 6.294, -2.67], [2.518, 1.259, -2.67], [2.518, 3.777, -2.67], [2.518, 6.294, -2.67], [5.036, 1.259, -2.67], [5.036, 3.777, -2.67], [5.036, 6.294, -2.67], [1.259, 6.294, -1.78], [1.259, 1.259, -1.78], [1.259, 3.777, -1.78], [3.777, 6.294, -1.78], [3.777, 1.259, -1.78], [3.777, 3.777, -1.78], [6.294, 6.294, -1.78], [6.294, 1.259, -1.78], [6.294, 3.777, -1.78], [1.259, 7.553, -0.89], [1.259, 2.518, -0.89], [1.259, 5.036, -0.89], [3.777, 7.553, -0.89], [3.777, 2.518, -0.89], [3.777, 5.036, -0.89], [6.294, 7.553, -0.89], [6.294, 2.518, -0.89], [6.294, 5.036, -0.89], [2.518, 5.036, 0.0], [2.518, 0.0, 0.0], [2.518, 2.518, 0.0], [5.036, 5.036, 0.0], [5.036, 0.0, 0.0], [5.036, 2.518, 0.0], [7.553, 5.036, 0.0], [7.553, 0.0, 0.0], [7.553, 2.518, 0.0], [2.518, 6.294, 0.89], [2.518, 1.259, 0.89], [2.518, 3.777, 0.89], [5.036, 6.294, 0.89], [5.036, 1.259, 0.89], [5.036, 3.777, 0.89], [7.553, 6.294, 0.89], [7.553, 1.259, 0.89], [7.553, 3.777, 0.89], [3.777, 3.777, 1.78], [3.777, 6.294, 1.78], [3.777, 1.259, 1.78], [6.294, 3.777, 1.78], [6.294, 6.294, 1.78], [6.294, 1.259, 1.78], [1.259, 3.777, 1.78], [1.259, 6.294, 1.78], [1.259, 1.259, 1.78], [3.777, 5.036, 2.67], [3.777, 7.553, 2.67], [3.777, 2.518, 2.67], [6.294, 5.036, 2.67], [6.294, 7.553, 2.67], [6.294, 2.518, 2.67], [1.259, 5.036, 2.67], [1.259, 7.553, 2.67], [1.259, 2.518, 2.67], [5.036, 2.518, 3.561], [5.036, 5.036, 3.561], [5.036, 0.0, 3.561], [7.553, 2.518, 3.561], [7.553, 5.036, 3.561], [7.553, 0.0, 3.561], [2.518, 2.518, 3.561], [2.518, 5.036, 3.561], [2.518, 0.0, 3.561], [5.044, 1.261, 4.437], [2.506, 1.261, 4.438], [5.047, 6.294, 4.434], [5.043, 3.775, 4.435], [2.506, 3.775, 4.437], [2.507, 6.294, 4.439], [7.55, 6.294, 4.479], [7.556, 3.776, 4.48], [7.555, 1.26, 4.48], [3.776, 1.262, 5.263], [3.778, 6.295, 5.264], [3.775, 3.771, 5.261], [1.258, 6.294, 5.386], [1.262, 3.78, 5.39], [1.26, 1.253, 5.391], [6.294, 1.261, 5.382], [6.289, 6.292, 5.383], [6.293, 3.772, 5.378], [3.778, 0.01, 6.096], [3.779, 5.024, 6.094], [3.783, 2.518, 6.107], [6.266, 0.005, 6.288], [1.275, -0.01, 6.31], [1.271, 5.043, 6.31], [6.266, 5.026, 6.287], [1.287, 2.517, 6.3], [6.282, 2.519, 6.3], [4.934, 0.012, 7.075], [2.619, 0.006, 7.091], [4.933, 5.024, 7.075], [2.618, 5.027, 7.087], [2.633, 2.517, 7.083], [4.948, 2.515, 7.092], [7.537, 7.541, 7.251], [7.533, 5.048, 7.254], [0.018, 2.516, 7.258], [2.99, 6.292, 7.849], [4.577, 6.294, 7.866], [2.942, 1.265, 7.908], [2.944, 3.77, 7.907], [4.636, 1.26, 7.914], [4.64, 3.774, 7.914], [7.345, 6.296, 8.119], [0.014, 1.247, 8.113], [0.013, 3.786, 8.114], [1.634, 1.166, 9.504], [1.627, 3.848, 9.499], [6.04, 1.148, 9.534], [5.82, 6.306, 9.516], [6.04, 3.899, 9.544], [3.231, 6.301, 9.858], [0.588, 6.272, 10.239], [3.807, 2.519, 10.435], [4.497, 4.821, 11.737], [4.524, 0.213, 11.728], [0.194, 0.974, 11.773], [0.215, 4.016, 11.779], [5.762, 2.525, 12.106], [6.433, 6.264, 12.292], [2.252, 6.318, 12.192], [2.279, 2.462, 12.202], [2.281, 4.402, 13.859], [2.275, 0.608, 13.97], [6.053, 4.375, 14.059], [6.058, 0.638, 14.027], [4.175, 6.29, 14.086], [4.138, 2.505, 14.056], [0.416, 6.276, 14.183], [0.394, 2.506, 14.107], [0.381, 0.626, 16.066], [0.382, 4.394, 16.092], [4.166, 0.625, 16.044], [4.175, 4.384, 16.062], [2.335, 6.201, 16.061], [2.276, 2.591, 16.05], [6.036, 6.315, 16.105], [6.041, 2.481, 16.085], [0.406, 6.318, 18.124], [0.385, 2.486, 18.133], [4.155, 6.325, 18.164], [4.169, 2.484, 18.126], [2.278, 0.602, 17.919], [2.282, 4.409, 18.144], [6.059, 0.622, 18.128], [6.055, 4.405, 18.067]]}}], "notes_on_the_results": {"notes": ["the search could add or remove atoms at the chemical potentials given, as if from a reservoir, and the interface energy includes what that gained; had the two crystals been their only source, with pure elements left over, the same cells would give 4.38 J/m², or less if those elements reacted in turn"]}, "run_times": ["structure search with the learned potential PET-MAD, 3 runs (123 to 226 atoms): 1,206 to 1,423 s each on 16 vCPUs (AMD EPYC).", "r²SCAN relaxation in our DFT code, 2 runs (123 to 226 atoms): 119 to 464 s each on 16 vCPUs (AMD EPYC).", "r²SCAN single point in our DFT code (123 atoms): 509 s on 16 vCPUs (Intel Xeon).", "r²SCAN single point in our DFT code (226 atoms): 196 s on 16 vCPUs (AMD EPYC)."]}